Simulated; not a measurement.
{"formula": "CuGaSe2", "space_group": "I-42d", "property": "point defect", "of": {"defect": "Se vacancy"}, "method": {"name": "r²SCAN supercell at one k-point, searched from several starting structures in PBEsol, corrected for its size, and set against HSE06's band edges, with the energies of the states that are stable or nearly so from a larger supercell of 128 atoms", "program": "VASP 6.6.1, with our DFT code for the band edges and the permittivity, and pydefect 0.10.1 for the correction", "known_error": "Seven anion vacancies' levels were 0.6 eV from measured ones on average; formation energies were 0.5 eV off for Schottky and Frenkel pairs, nearly all in halides, and a like calculation of neutral oxygen vacancies was 0.8 eV off; those tests had no larger supercell."}, "notes": ["Charges from +2 to −2 were calculated, in a supercell of 48 atoms whose images lie 10.5 Å apart. There, at one mean-value k-point, away from Γ, VASP relaxed 13 defect structures with PBEsol, and then, with r²SCAN, the best at each charge that the defect held. A relaxation stops, often at its first step in the second functional, once it is predicted to gain under 4 meV more in the first or 8 meV in the second, and that gain is counted. One that runs out of steps may have up to 50 meV left. The size correction (after Kumagai and Oba) uses a static permittivity of 11.7 to 12.5 by axis.", "The remaining notes are on the crystal's structure and ground state.", "r²SCAN puts Cu's and Ag's filled d levels too high, so such a compound's gap is typically 0.6 to 1.1 eV too narrow, and can close."], "caution": "Some of these results are doubtful; see the notes after them.", "values": {"host_band_gap_eV": 1.35, "stable_charges": [2, 0, -1, -2], "transition_levels": [{"charges": "+2/0", "above_valence_band_eV": 0.12, "below_conduction_band_eV": 1.22}, {"charges": "0/-1", "above_valence_band_eV": 1.09, "below_conduction_band_eV": 0.26}, {"charges": "-1/-2", "above_valence_band_eV": 1.34, "below_conduction_band_eV": 0.01}], "formation_energy_with_fermi_level_at_valence_band_top_eV": {"+2": 1.68, "+1": 2.65, "0": 1.93, "-1": 3.02, "-2": 4.36}, "formation_energy_with_fermi_level_in_mid_gap_eV": 1.93, "growth_for_these_energies": {"favours_the_defect": "most", "chemical_potentials_from_elements_at_0_K_eV": {"Se": -0.91}, "in_equilibrium_with": ["elemental Cu", "solid GaSe from the Materials Project"]}, "opposite_growth": {"chemical_potentials_from_elements_at_0_K_eV": {"Se": 0.0}, "in_equilibrium_with": ["elemental Se"], "adds_to_formation_energy_eV": 0.91}, "unpaired_electrons": {"+2": 0, "0": 0, "-1": 1, "-2": 0}, "capture_of_a_carrier": {"charge_before": -1, "captures": "hole", "zero_phonon_line_eV": 1.09, "relaxation_energy_eV": 0.38, "mean_phonon_energy_meV": null, "huang_rhys_factor": null, "classical_barrier_to_nonradiative_capture_eV": null, "emission_peak_if_radiative_eV": 0.71, "emission_width_at_300_K_eV": 0.33}}, "structure": {"cell": {"a": 5.608, "c": 11.099}, "sites": [["Cu", "4a", 0, 0, 0], ["Ga", "4b", 0, 0, 0.5], ["Se", "8d", 0.2464, 0.25, 0.125]], "relaxed_in": "r²SCAN", "starting_structure": "a measured one from the Crystallography Open Database"}, "ground_state": {"method": "r²SCAN", "program": "our DFT code", "energy_above_hull_meV_per_atom": 0, "magnetic_order": "none"}, "notes_on_the_results": {"notes": ["Aligned by the mean electrostatic potential, HSE06's valence-band top lies 0.58 eV below r²SCAN's, and its conduction-band bottom 0.21 eV above r²SCAN's, whose gap is 0.56 eV with the supercell's settings. Unless it is said below, a deep level stays put while those edges move, so its depth changes by that edge's shift.", "With r²SCAN, VASP also relaxed the states that are stable or nearly so in a larger supercell, of 128 atoms whose images lie 15.8 Å apart, and corrected them likewise. That changed their energies by +0.03 eV at +2, +0.03 eV at +1, +0.08 eV at 0, −0.02 eV at −1 and 0.00 eV at −2. The results include those changes, while the structures, the relaxation that follows a capture and any other state's energy are the first cell's. Counting from the valence-band top, the first cell alone gave (+2/0) at 0.10 eV; (0/−1) at 1.19 eV; (−1/−2) at 1.32 eV.", "The level (+2/0) takes more than one electron at once (negative U), and there the charge +1 lies 0.85 eV higher.", "At a charge of +2, its 2 nearest Cu (at first 2.41 Å away) move about 0.6 Å outwards, and its 2 nearest Ga (at first 2.43 Å away) move about 0.7 Å outwards. At a charge of 0, its 2 nearest Cu (at first 2.41 Å away) move about 0.55 Å outwards, and its 2 nearest Ga (at first 2.43 Å away) move about 0.45 Å inwards. At a charge of −1, with one unpaired electron and 58% of the atoms' spin on two Ga, two Cu and two Se, one Cu atom nearby moves 1.1 Å towards the site, and then has 1 Cu at 2.52 Å, 2 Ga at 2.52 to 2.71 Å and 3 Se at 2.73 to 2.92 Å, while one other Cu atom moves 0.8 Å towards the site. At a charge of −2, one Cu atom nearby moves 1.1 Å towards the site, and then has 2 Ga at 2.42 to 2.69 Å, 1 Cu at 2.59 Å and 3 Se at 2.76 to 2.92 Å, while one other Cu atom moves 0.7 Å towards the site.", "At a charge of −1 the defect can capture a hole from the valence-band top, which frees 1.09 eV. The atoms then rearrange, by 19.9 amu^½ Å in mass-weighted distance, and give 0.38 eV to phonons, so the emission peaks at 0.71 eV. Of that relaxation, 0.03 eV is the correction for the cell's size, mostly for the ions' polarisation beyond it. The motion and its forces are only those within the cell. An atom moves by 1.5 Å or more, so that distance is too long if a like site lies nearer. By the forces that set off that motion, the phonons' mean energy is 9 meV, and so the Huang–Rhys factor is 40. That makes the band 0.14 eV wide at half its height in the cold, and 0.33 eV at 300 K. The two states' parabolas cross 0.34 eV up, which is the classical barrier to capture without light. Any error in HSE06's gap passes into these energies. One pair of parabolas doesn't describe so long a move, so the phonons' energy, the Huang–Rhys factor and the barrier can't be trusted. In our tests in GaN, this method's emission peaks were 0.15 to 0.9 eV too low.", "That near the valence-band top, and at so high a charge, (+2/0) may not lie in the gap at all, given the error of the correction for the cell's size. That near the conduction-band bottom, and at so high a charge, (−1/−2) may not lie in the gap at all, given the error of the correction for the cell's size. Not every starting structure settled in the search for a distortion that traps an electron at a charge of +2, so a lower state at a charge of +1 may have been missed.", "These further numbers aren't settled. At a charge of +1 the search for a trapped electron found one that is bound by 0.32 eV, but only 24% of it lies on its leading atom. The distortion that traps the electron costs 0.29 eV, so that its light would peak at 0.75 eV.", "The level (+2/0) lies inside r²SCAN's own valence band, and would leave the gap if it moved with that edge to HSE06's. The level (−1/−2) lies inside r²SCAN's own conduction band, and would leave the gap if it moved with that edge to HSE06's. Only the nearest neighbours are listed, so longer bonds may be left out."]}, "run_times": {"this_property": ["Our DFT code, r²SCAN single point (8 atoms, 75 k-points): 12 s on 4 vCPUs (Intel Xeon).", "Our DFT code, HSE06 single point with band energies (8 atoms, 5×5×5 k-mesh, bands at 1 k-point): 2.5 min on 16 vCPUs (Intel Xeon).", "Our DFT code, r²SCAN single point with band energies (8 atoms, 5×5×5 k-mesh, bands at 4 k-points): 17 s on 4 vCPUs (Intel Xeon).", "Our DFT code, r²SCAN DFPT Γ-point phonons, permittivity and Born charges with their ground state (8 atoms, 245 k-points, 245-point k-mesh for the density and further k-points of its own for the field's response): 2.4 min on 16 vCPUs (Intel Xeon).", "pydefect, finite-size charge corrections, 27 runs: 2 to 3 s each on 4 vCPUs, summing to 58 s.", "Its runs, timed or not, include those on the perfect crystal, and any on an element, but not those behind its hull of competing phases."]}}